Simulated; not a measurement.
{"formula": "Cr2GeC", "space_group": "P6_3/mmc", "property": "relaxed structure and ground state", "method": {"name": "vdW-DF3-opt2", "program": "VASP 6.6.1", "in_general": "The crystal is relaxed with density functional theory in VASP, a plane-wave PAW code, using vdW-DF3-opt2, a nonlocal van der Waals functional, with spin. DFT starts from a learned potential's guess (PET-MAD or PET-OMat) where that lies near the starting structure, and from the starting structure too where the guess goes far. A few collinear magnetic orders are tried wherever a moment survives, and the relaxation keeps the starting symmetry unless such an order lowers it. All this is at 0 K, for perfectly ordered crystals, without zero-point energy, spin–orbit coupling or a Hubbard U. VASP gives the energies, forces and stresses, and our own optimiser moves the atoms and the cell, with the stress corrected for the finite cutoff.", "caveats": ["This functional's exchange is a GGA's, which makes a magnetic insulator's gap far too narrow, or closes it. In our test rev-vdW-DF2 gave NiCl₂ 1.0 eV, where HSE06 gave 4.2."]}, "notes": ["This functional's exchange is a GGA's, which makes a magnetic insulator's gap far too narrow, or closes it. In our test rev-vdW-DF2 gave NiCl₂ 1.0 eV, where HSE06 gave 4.2."], "values": {"volume_Å3_per_atom": 11.07, "density_g_per_cm3": 7.07, "formation_energy_eV_per_atom": -0.124, "band_gap_eV": 0.0, "magnetic_order": "antiferromagnetic", "net_spin_moment_μB_per_formula_unit": 0.0, "largest_atomic_spin_moment_μB": 0.62}, "structure": {"cell": {"a": 2.931, "c": 11.902}, "sites": [["Cr", "4f", "1/3", "2/3", 0.5861], ["Ge", "2c", "1/3", "2/3", 0.25], ["C", "2a", 0, 0, 0]], "relaxed_in": "vdW-DF3-opt2", "starting_structure": "a calculated one from the Materials Project", "before_relaxation": {"space_group": "P6_3/mmc", "cell": {"a": 2.982, "c": 12.217}, "sites": [["Cr", "4f", "1/3", "2/3", 0.5888], ["Ge", "2c", "1/3", "2/3", 0.25], ["C", "2a", 0, 0, 0]]}}, "notes_on_the_results": {"notes": ["Relaxed Cr₂GeC: space group P6_3/mmc, 8 atoms in the primitive cell, 11.07 Å³ per atom, 7.07 g/cm³", "Neighbours: Cr has 3 C at 1.98 Å, 3 Ge at 2.58 Å and 9 Cr (3 at 2.66 and 6 at 2.93 Å). Ge has 6 Cr at 2.58 Å and 6 Ge at 2.93 Å [anticuboctahedron]. C has 6 Cr at 1.98 Å [CCr₆ octahedron, angles 84 to 96°].", "Formation energy: −0.124 eV per atom, from antiferromagnetic bcc Cr (space group Im-3m), Ge (space group Fd-3m) and graphite (space group P6_3/mmc).", "Magnetism: antiferromagnetic, with no net moment. Spins are opposed in 2/3 of the Cr–Cr pairs at 2.66 Å and in 2/3 at 2.93 Å. The spins form alternating (110) layers, 1.5 Å apart. The moments within atomic spheres, whose radii are about 0.4 of each atom's shortest bond and so grow with it, are Cr ±0.62 μB. DFT often gives a metal weak moments that the real one lacks, so these may not be real.", "This is the lowest state found from 16 collinear starts. On the structure relaxed from parallel spins, rougher runs with fewer k-points give the states these energies in meV per Cr, by the share of Cr–Cr pairs that are opposed: this order (2/3 at 2.65 Å), −6.0; all at 2.65 Å, −2.6; 1/3 at 2.65 Å (0.3 μB on Cr), −1.0; no moments, 0. With each relaxed and with the full k-points, this state lies 7.2 meV per Cr below the state without moments.", "Band gap (vdW-DF3-opt2): none, so it is a metal. The density of states at the Fermi level, averaged over about 0.1 eV, is 0.67 per eV per atom."]}, "run_times": {"this_calculation": ["VASP, vdW-DF3-opt2 single point, 16 runs (8 atoms): from 38 s (432 k-points, light settings) to 5.4 min (363 k-points, spin-polarised, light settings) on 16 vCPUs, summing to 27 min.", "VASP, vdW-DF3-opt2 single point, 6 runs (16 atoms, spin-polarised): from 2.9 min (216 k-points, light settings) to 7.7 min (392 k-points) on 32 vCPUs, summing to 25 min.", "The learned potential PET-OMat, finite-difference Hessian to precondition DFT's relaxation, 9 runs: from 7 s to 9 s (both of those: 8 atoms) on 4 vCPUs (Intel Xeon), summing to 70 s.", "VASP, vdW-DF3-opt2 relaxation, 7 runs (8 atoms, 300 k-points): from 2.3 min (4 steps) to 9.7 min (spin-polarised, 7 steps) on 16 vCPUs, summing to 41 min.", "VASP, vdW-DF3-opt2 relaxation, 2 runs (16 atoms, spin-polarised, 3 steps): 10 min (120 k-points) and 27 min (392 k-points) on 32 vCPUs (AMD EPYC).", "VASP, vdW-DF3-opt2 single point with band energies (16 atoms, 392 k-points, bands at 149 k-points, spin-polarised): 13 min on 32 vCPUs (AMD EPYC).", "Together these used 58 vCPU-hours."]}}